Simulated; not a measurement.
{"formula": "ZrMn2Si2", "space_group": "I4/mmm", "property": "optical response and colour of a metal", "method": {"name": "r²SCAN", "program": "dft", "known_error": "In our tests on 21 metals, its reflectance near 633 nm missed the measured one by 4 percentage points in the median, but by 19 to 28 in copper, TiN and AuAl₂, and in an earlier test by 38 in VN."}, "notes": ["The spectrum is that of independent particles, without local fields or spin–orbit coupling. The free electrons' damping isn't calculated, but taken as 0.1 eV. The transitions between bands are smeared by 0.1 eV, and their lifetimes, which would smooth peaks and dips, are left out.", "A reflectance is a flat surface's at normal incidence, and the colour is that of its mirror reflection in daylight. They and ε are means over polarisations. The film is free-standing and has that mean ε, and the sunlight is AM1.5G. The sphere is far smaller than the wavelength, and a value for a range is a mean over photon energy.", "These are the figures of the magnetic order that is given, and can change much with that order. The plasma energy and colour can be far off if the moments are false.", "The lowest plasmon is taken as the first energy at which ε₁ rises through zero with an ε₂ under 2, or under 5 if that zero is sharp. The strongest peak of energy loss can lie far higher. Over 8 eV ε₁ often grazes zero, so the plasmon can be many eV wide, and another zero could have counted. Its energy hasn't been tested against measurement.", "The remaining notes are on the crystal's structure and ground state.", "r²SCAN can give a metal moments that are too large, or that the real one lacks, and can choose the wrong order."], "values": {"unscreened_plasma_energy_of_free_electrons_eV": 4.22, "least_unscreened_plasma_energy_over_polarisations_eV": 3.81, "polarisation_of_plasmon_and_onset": "along c", "lowest_plasmon_eV": 18.9, "interband_onset_eV": null, "reflectance_percent": {"450 nm": 44, "550 nm": 52, "633 nm": 53, "650 nm": 53}, "permittivity_at_633_nm": {"ε1": 2.2, "ε2": 21}, "interband_ε2": {"0.5 eV": 46, "0.75 eV": 34, "1 eV": 25, "1.25 eV": 22, "1.5 eV": 20, "2 eV": 21, "3 eV": 12, "5 eV": 11}, "colour_CIELAB": {"L*": 77, "a*": 0, "b*": 7, "C*": 7}, "sunlight_absorbed_by_an_opaque_piece_percent": 45, "daylight_through_a_10_nm_film_percent": 25, "width_of_hyperbolic_range_eV": 0.0, "absorption_of_a_small_sphere_in_water_um2_per_um3": {"400 to 700 nm": 16, "700 to 1350 nm": 5.8}, "mean_interband_ε2_from_800_to_2500_nm": 28}, "structure": {"cell": {"a": 3.725, "c": 10.435}, "sites": [["Zr", "2a", 0, 0, 0], ["Mn", "4d", 0, 0.5, 0.25], ["Si", "4e", 0, 0, 0.3883]], "relaxed_in": "r²SCAN", "starting_structure": "a calculated one from the Open Quantum Materials Database"}, "ground_state": {"method": "r²SCAN", "program": "dft", "energy_above_hull_meV_per_atom": 0, "magnetic_order": "ferromagnetic"}, "notes_on_the_results": {"notes": ["The free electrons' plasma energy is 4.22 eV (3.8 across c and 4.9 along c). The plasmon is given for light polarised along c, where the crystal conducts best. That polarisation's ε₁ first rises through zero at 2.74 eV, but with an ε₂ of 10 that is too damped to count as a plasmon. The lowest zero that is sharp, or has little loss, is the plasmon at 18.90 eV.", "For light polarised along c, the ε₂ of the transitions between bands is already over 1 at 0.3 eV, the lowest energy that is looked at, so no onset is given. A clear window, in which it stays under 1 just above the plasmon, is looked for only where the plasmon lies under 5 eV.", "At 633 nm, by axis, ε is 3.8 + 23i across c and −0.93 + 18i along c.", "The absorption of a small sphere of it in water has no strong, clear peak between 0.5 and 5 eV, but rises to 40 μm² per μm³ by 5 eV. The sphere's plasmon needs ε₁ near −3.5 and a small ε₂.", "From 0.97 eV to 2.73 eV, ε₁ is negative for one polarisation and positive for another, and that is the widest of several such stretches. But to count as hyperbolic it has to be larger in size than ε₂ in both, and no such range is 0.05 eV wide. Within that stretch it comes nearest at 1.49 eV, where ε is 6.5 + 21i across c and −5.6 + 19i along c."]}, "run_times": {"this_property": ["r²SCAN single point with independent-particle optics (5 atoms, 1,568 k-points, 38 empty bands, k·p interpolation between the k-points, spin-polarised): 9.2 min on 4 vCPUs (AMD EPYC)."]}}